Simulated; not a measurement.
{"formula": "AgTaWO6", "space_group": "R3", "property": "piezoelectric response", "method": {"name": "r²SCAN, from the Berry phases and stresses of strained cells, the Born charges and the vibrations at Γ, at 0 K", "program": "dft", "known_error": "In our tests of r²SCAN on three crystals like wurtzite, d₃₃ was 2 to 20% from the measured one, and a soft crystal's coefficients, or those whose electrons' and atoms' parts largely cancel, can be much further off."}, "notes": ["The coefficients are the independent ones of one domain, in Voigt's notation, with x along a and y in the plane of a and b. e is for a held strain, and d for a free crystal. Both change sign in the inverted crystal.", "The values leave out spin–orbit coupling.", "The remaining notes are on the crystal's structure and ground state.", "r²SCAN puts Cu's and Ag's filled d levels too high, so such a compound's gap is typically 0.8 to 1.5 eV too narrow, and can close.", "With spin–orbit coupling a gap in r²SCAN is usually too narrow, so it needn't be nearer the real one than the gap without."], "caution": "Some of these results are doubtful; see the notes after them.", "structure": {"cell": {"a": 5.444, "c": 13.562}, "sites": [["Ag", "3a", 0, 0, 0], ["Ta", "3a", 0, 0, 0.2574], ["W", "3a", 0, 0, 0.7561], ["O", "9b", 0.0035, 0.462, 0.4923], ["O", "9b", 0.1174, 0.777, 0.329]], "relaxed_in": "r²SCAN", "starting_structure": "a calculated one, made by putting other elements into a structure from the Materials Project or the Crystallography Open Database and relaxing it with the learned potential PET-OMat"}, "values": {"largest_longitudinal_e_C_per_m2": 9.42, "largest_longitudinal_d_pC_per_N": null, "largest_shear_d_pC_per_N": null, "size_of_hydrostatic_d_pC_per_N": 14.1, "largest_longitudinal_g_mV_m_per_N": 90.6, "largest_thickness_coupling_k2_percent": 51.6, "largest_shear_thickness_coupling_k2_percent": 90.6, "largest_clamped_film_e31f_C_per_m2": null, "largest_harvesting_figure_GPa": null, "e_C_per_m2": {"e11": 0.13, "e14": -1.5, "e15": 6.44, "e22": 5.53, "e31": 1.66, "e33": 2.73}, "d_pC_per_N": null, "elastic_constants_GPa": {"C11": 205, "C12": 110, "C13": 99.6, "C33": 237, "C44": 20.0, "C14": 23.4, "C15": 11.2}}, "ground_state": {"method": "r²SCAN", "program": "dft", "energy_above_hull_meV_per_atom": 26, "magnetic_order": "none"}, "notes_on_the_results": {"notes": ["Strain coefficients, for a free crystal, as calculated but too unsure to count: d₁₁ = −62.1, d₁₄ = −484, d₁₅ = 1542, d₂₂ = 494, d₃₁ = 2.2 and d₃₃ = 9.6 pC/N.", "The longitudinal e is largest in size along (x, y, z) = (0.00, 0.88, 0.47), at +9.42 C/m². Of that, −0.10 comes from the electrons with the atoms held, and +9.52 from the atoms' shifts, to which the vibration at 193 cm⁻¹ (66% O, 19% Ta and 11% W, by kinetic energy) gives +5.12.", "A plate's most nearly longitudinal thickness vibration has a coupling k² of up to 51.6%, with the plate's normal along (x, y, z) = (0.00, 0.84, 0.54). Along it, the static permittivity with the cell held is 60.6, and the stiffness against stretching is 151 GPa. A shear thickness vibration's k² is up to 90.6%, with the normal along (x, y, z) = (0.60, 0.78, 0.17). Its motion is along (x, y, z) = (−0.50, 0.40, 0.77), with an e of 7.87 C/m² in size and a stiffness at zero field of 10.4 GPa. The static permittivity along that normal is 70.0.", "A clamped film's transverse coefficient e₃₁,f is too unsure to count as a result, since a small error in the forces would change it by more than a quarter.", "The strain coefficients d are too unsure to count one by one, since together they would change by more than a quarter with C₁₁, C₂₂, … C₆₆ each 1 GPa stiffer and the vibrations stiffer by their likely error. Most of that change comes from the vibrations, the lowest of which is at 63 cm⁻¹. So stiffened, the largest longitudinal d would be 284 pC/N and the largest shear coefficient would be 568 pC/N. A plate's largest voltage coefficient g is less sensitive, and is 90.6 mV m/N in size, with the field along (x, y, z) = (0.00, 0.49, 0.87). The hydrostatic coefficient, which is the polarisation that an equal pressure on all sides gives, is less sensitive, and is 14.1 pC/N in size. For a field along the polar axis, in whichever sense gives the larger result, the least of the three principal strain coefficients is 2.2 pC/N, so the crystal swells in every direction.", "Those oversensitive figures came out as follows: e₃₁,f 27.72 C/m², e₃₁,f²/ε 172.7 GPa, the largest longitudinal d 909.8 pC/N and the largest shear coefficient 1841.4 pC/N."]}, "run_times": {"this_property": ["r²SCAN DFPT Γ-point phonons, permittivity and Born charges with their ground state (9 atoms, 5×5×5 k-mesh, further k-points of its own for the field's response): 28 s on 16 vCPUs (AMD EPYC).", "r²SCAN DFPT Γ-point phonons with their ground state (9 atoms, 8×8×8 k-mesh): 46 s on 16 vCPUs (AMD EPYC).", "r²SCAN single point with Berry-phase polarisation, 5 runs (9 atoms, 5×5×5 k-mesh): 9 to 17 s each on 4 vCPUs (AMD EPYC), summing to 76 s.", "Together these used 25 vCPU-minutes."]}}